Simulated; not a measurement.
{"formula": "FeTa3S6", "space_group": "P6_322", "property": "a calculation that gave no result", "of": {"calculation": "magnetocrystalline anisotropy", "settings": {"functional": "r2SCAN", "self-consistent": false}}, "method": {"name": "magnetocrystalline anisotropy, for the crystal as relaxed in r²SCAN", "program": "dft"}, "notes": ["The remaining notes are on the crystal's structure and ground state.", "Without a U, r²SCAN can turn an insulating sulfide or selenide with moments into a metal, as r²SCAN did GaV₄S₈ in our tests, though most such metals had no gap in HSE06 either.", "r²SCAN can give a metal moments that are too large, or that the real one lacks, and can choose the wrong order."], "caution": "The crystal's structure or ground state is in some doubt; see the notes after the results.", "structure": {"cell": {"a": 5.775, "c": 12.308}, "sites": [["Fe", "2c", "1/3", "2/3", 0.25], ["Ta", "2a", 0, 0, 0], ["Ta", "4f", "1/3", "2/3", 0.5018], ["S", "12i", 0, 0.3323, 0.3734]], "relaxed_in": "r²SCAN", "starting_structure": "a calculated one from the Materials Project"}, "ground_state": {"method": "r²SCAN", "program": "dft", "energy_above_hull_meV_per_atom": 0, "magnetic_order": "ferromagnetic", "kind_of_order_is_decided_in_this_method": false}, "notes_on_the_results": {"notes": ["The anisotropy is not settled, since the spins' response to spin–orbit coupling comes out unstable. An unstable response may be the method's fault, or the calculated collinear order may be no minimum.", "The remaining notes are on the crystal's structure and ground state.", "The magnetic order is undecided, since the lowest states are too close to rank with confidence.", "A distortion to a lower symmetry shifts atoms by up to 0.01 Å, which is averaged out in the structure that is given."]}, "run_times": {"this_calculation": ["r²SCAN single point with force-theorem magnetic anisotropy, stopped by an error, 3 runs (20 atoms, 147 k-points, spin-polarised): 2.5 to 3.8 min each on 16 vCPUs (AMD EPYC), summing to 8.8 min."]}}